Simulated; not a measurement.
{"series": "Loss of a proton from Hf(IV) with 1 × citrate, at a net charge of q", "what_changes": "the net charge q, by protons", "about": "These values are gathered from the members' own records, and the series may have further members that aren't given here. A pair of members is compared in the methods that have both. The methods disagree on it if two put it in opposite orders, each by more than any stated margin, and it's otherwise too close to tell if one is within that margin. Signs are counted likewise. A percentage is null where the mean size is within the margin. Agreement between methods doesn't show that they're right.", "quantities": [{"quantity": "pKa, with 12 outer waters", "methods_and_checks": ["Single points in def2-TZVPD and SMD water, with any CCSD(T) in a local approximation (DLPNO) and near its basis limit, on B3LYP-D4's structures and vibrations of the lowest forms that a learned potential proposed, at 25 °C. Any CCSD(T) has ωB97M-V's outer waters. All methods share their arrangements, which scatter by about 6 kJ/mol a solute, so small differences between members may be chance. Against 183 pKa values of complexes and oxoacids that were measured, or follow from measured constants, ωB97M-V's values with 12 outer waters were 1.6 powers of ten off on average (26% of their mean size), with a mean error of −0.3. The other methods' average misses were: PBE0-D3(BJ) 2.2, r²SCAN-D4 2.6, CCSD(T) 2.1 (on 81). Between like-charged cases that differ only in the ion or the ligand, the 1548 changes were off by 55% of their measured mean size, and 90% of the 1221 of a power of ten or more had the right sign. Within one oxidation state, the 563 changes were off by 80% of their measured mean size, and 85% of the 362 of a power of ten or more had the right sign. The check of ωB97M-V, whose marks were 2 powers of ten, 50% and 85%, was missed. "], "members": [{"member": "q = +2", "note": "[Hf(C₆H₆O₇)(H₂O)₅]²⁺ ⇌ [Hf(C₆H₅O₇)(H₂O)₅]⁺ + H⁺.", "ωB97M-V": 1.1, "PBE0-D3(BJ)": 0.0, "r²SCAN-D4": -0.6}, {"member": "q = 0", "note": "[Hf(C₆H₅O₇)(OH)(H₂O)₃] ⇌ [Hf(C₆H₅O₇)(OH)₂(H₂O)₂]⁻ + H⁺.", "ωB97M-V": 6.9, "PBE0-D3(BJ)": 6.5, "r²SCAN-D4": 5.6}], "agreement": {"margin": 0.5, "all methods": {"on_each_member's_sign": {"agree": 1, "disagree": 1}, "on_each_pair's_order": {"agree": 1, "disagree": 0}}, "PBE0-D3(BJ) against ωB97M-V": {"on_each_member's_sign": {"agree": 1, "disagree": 0, "too_close_to_tell": 1}, "on_each_pair's_order": {"agree": 1, "disagree": 0}, "mean_difference": -0.75, "mean_absolute_difference_as_percent_of_the_mean_size": 18.8, "mean_absolute_difference_in_changes_between_members_as_percent_of_their_mean_size": 12.1}, "r²SCAN-D4 against ωB97M-V": {"on_each_member's_sign": {"agree": 1, "disagree": 1}, "on_each_pair's_order": {"agree": 1, "disagree": 0}, "mean_difference": -1.5, "mean_absolute_difference_as_percent_of_the_mean_size": 37.5, "mean_absolute_difference_in_changes_between_members_as_percent_of_their_mean_size": 6.9}}}, {"quantity": "pKa, with no outer waters", "methods_and_checks": ["Single points in def2-TZVPD and SMD water, with any CCSD(T) in a local approximation (DLPNO) and near its basis limit, on B3LYP-D4's structures and vibrations of the lowest forms that a learned potential proposed, at 25 °C. Each species' form was chosen by ωB97M-V, allowing for outer waters, and so needn't be its lowest without them, or in another method. Against 184 pKa values of complexes and oxoacids that were measured, or follow from measured constants, ωB97M-V's values with no outer waters were 3.7 powers of ten off on average (61% of their mean size), with a mean error of −1.6. The other methods' average misses were: PBE0-D3(BJ) 3.7, r²SCAN-D4 3.6, LC-ωPBE-D3(BJ) 3.8, CCSD(T) 4.3 (on 98). Between like-charged cases that differ only in the ion or the ligand, the 1583 changes were off by 91% of their measured mean size, and 87% of the 1256 of a power of ten or more had the right sign. Within one oxidation state, the 564 changes were off by 118% of their measured mean size, and 85% of the 363 of a power of ten or more had the right sign. The check of ωB97M-V, whose marks were 2 powers of ten, 50% and 85%, was missed. "], "members": [{"member": "q = +2", "note": "[Hf(C₆H₆O₇)(H₂O)₅]²⁺ ⇌ [Hf(C₆H₅O₇)(H₂O)₅]⁺ + H⁺.", "ωB97M-V": -4.1, "PBE0-D3(BJ)": -2.6, "r²SCAN-D4": -3.7, "LC-ωPBE-D3(BJ)": -1.7}, {"member": "q = 0", "note": "[Hf(C₆H₅O₇)(OH)(H₂O)₃] ⇌ [Hf(C₆H₅O₇)(OH)₂(H₂O)₂]⁻ + H⁺.", "ωB97M-V": 2.4, "PBE0-D3(BJ)": 4.6, "r²SCAN-D4": 3.4, "LC-ωPBE-D3(BJ)": 5.1}], "agreement": {"margin": 0.5, "all methods": {"on_each_member's_sign": {"agree": 2, "disagree": 0}, "on_each_pair's_order": {"agree": 1, "disagree": 0}}, "PBE0-D3(BJ) against ωB97M-V": {"on_each_member's_sign": {"agree": 2, "disagree": 0}, "on_each_pair's_order": {"agree": 1, "disagree": 0}, "mean_difference": 1.85, "mean_absolute_difference_as_percent_of_the_mean_size": 56.9, "mean_absolute_difference_in_changes_between_members_as_percent_of_their_mean_size": 10.8}, "r²SCAN-D4 against ωB97M-V": {"on_each_member's_sign": {"agree": 2, "disagree": 0}, "on_each_pair's_order": {"agree": 1, "disagree": 0}, "mean_difference": 0.7, "mean_absolute_difference_as_percent_of_the_mean_size": 21.5, "mean_absolute_difference_in_changes_between_members_as_percent_of_their_mean_size": 9.2}, "LC-ωPBE-D3(BJ) against ωB97M-V": {"on_each_member's_sign": {"agree": 2, "disagree": 0}, "on_each_pair's_order": {"agree": 1, "disagree": 0}, "mean_difference": 2.55, "mean_absolute_difference_as_percent_of_the_mean_size": 78.5, "mean_absolute_difference_in_changes_between_members_as_percent_of_their_mean_size": 4.6}}}]}